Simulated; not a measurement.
{"formula": "Ti3Ge", "space_group": "I-4", "property": "dilute substitutional solute", "of": {"solute": "Sb"}, "method": {"name": "r²SCAN supercell, relaxed in a fixed cell and corrected for its strain", "program": "dft", "known_error": "In pure non-magnetic metals, plain r²SCAN missed 22 measured heats of solution by 0.13 eV on average and up to 0.5, 32 changes of volume by 0.6 Å³ and up to 3.8, with transition metals' the worst, and 18 bindings with a vacancy by 0.07 eV and up to 0.2, and all three heats at saturation were 0.3 to 0.7 eV too high; no compound was checked; no magnet was checked in this functional."}, "notes": ["One atom of Sb took the place of one of Ge or Ti in an antiferromagnetic supercell of 48 atoms that repeats every 10.2 Å, and the atoms were relaxed in the fixed cell. Each of four unlike sites was calculated.", "An element's sites are numbered in the order in which the structure lists them.", "The remaining notes are on the crystal's structure and ground state.", "A real form can lie above another if it is made at high pressure or temperature. DFT can also misrank two forms, as r²SCAN puts rutile above anatase, and hcp Co above bcc."], "caution": "The crystal's structure or ground state is in some doubt; see the notes after the results.", "values": {"replaces": "Ge", "heat_of_solution_from_its_element_eV": -1.6, "chemical_potential_of_the_replaced_atom_for_that_heat_from_its_element_eV": -2.01, "heat_of_solution_at_saturation_eV": 0.18, "change_of_volume_Å3_per_solute_atom": 7.5}, "structure": {"cell": {"a": 10.205, "c": 5.143}, "sites": [["Ti", "8g", 0.0281, 0.1449, 0.2312], ["Ti", "8g", 0.0833, 0.6073, 0.0357], ["Ti", "8g", 0.1843, 0.7172, 0.4933], ["Ge", "8g", 0.037, 0.2081, 0.7262]], "relaxed_in": "r²SCAN", "starting_structure": "a calculated one from the Materials Project"}, "ground_state": {"method": "r²SCAN", "program": "dft", "energy_above_hull_meV_per_atom": 16, "magnetic_order": "antiferromagnetic", "kind_of_order_is_decided_in_this_method": false}, "notes_on_the_results": {"notes": ["Its heat of solution on Ge is −1.60 eV, counted from rhombohedral Sb (space group R-3m), so dissolving it gives off heat. That is for the growth of the host that favours the solute most, with a chemical potential, counted from the element at 0 K, of −2.01 eV for Ge, in equilibrium with elemental Ti and solid Ti₂Ge from Alexandria. The heat would be −0.30 eV on Ti2, 0.07 eV on Ti3 and 1.49 eV on Ti1, in the growth that favours each. At saturation the heat on Ge is 0.18 eV, with chemical potentials, counted from the elements at 0 K, of −1.77 eV for Sb and −2.01 eV for Ge, in equilibrium with elemental Ti, solid Ti₂Ge from Alexandria and solid Ti₃Sb from the Materials Project. That heat depends on how stable solid Ti₂Ge really is, for which only a predicted structure was used. The higher the heat at saturation, the less dissolves.", "With the Sb on Ge, relaxing moves the nearest atoms: 9 Ti by 0.09 Å outwards on average. The Sb ends 0.06 Å off the site, and as nearest neighbours has 9 Ti at 2.68 to 2.87 Å. By the cell's stress and the host's bulk modulus, each atom of Sb would swell the crystal by 7.5 Å³, or 45% of a mean atom's volume. For the fixed cell's strain, 0.02 eV has been taken off its energy there. The Sb itself has next to no moment. The cell has a net moment of 0.29 μB.", "On Ti2 the Sb would change the volume by +4.9 Å³, and has 10 Ti at 2.76 to 3.29 Å and 2 Ge at 2.87 to 3.13 Å.", "With the Sb on Ti3 or Ti1, a check fails. It changes the moments of atoms over 5.1 Å away by up to 0.5 μB, so the supercell has left the crystal's magnetic state. That bears only on a much dearer site's figure.", "No site between the atoms was calculated. Each cell was relaxed again after the Sb had been pushed 0.3 Å off its place, so that no symmetry could hold it. That gained no more than 0.02 eV. A lower form may still have been missed. Zero-point motion and the entropy of vibrations are left out.", "The remaining notes are on the crystal's structure and ground state.", "Another structure of this formula, one built by analogy in space group P4_2/n, lies 10 meV per atom below the crystal.", "The magnetic order is undecided, since the lowest states are too close to rank with confidence. DFT often gives a metal weak moments that the real one lacks, so this one's may not be real."]}, "run_times": {"this_property": ["Choice of a supercell: 2 s on 16 vCPUs (AMD EPYC).", "r²SCAN single point (16 atoms, 600 k-points, spin-polarised): 5.0 min on 16 vCPUs (AMD EPYC).", "r²SCAN single point, 6 runs (spin-polarised): from 5.4 min (16 atoms, 600 k-points) to 23 min (48 atoms, 200 k-points) on 16 vCPUs (AMD EPYC), summing to 90 min.", "r²SCAN relaxation in a fixed cell, 12 runs (48 atoms, 3×3×3 k-mesh, spin-polarised): from 4.4 min (5 steps) to 22 min (6 steps) on 16 vCPUs, summing to 96 min.", "Together these used 51 vCPU-hours.", "Its runs, timed or not, include those on the perfect crystal, but not any shared ones behind its elements' energies and its competing phases."]}}